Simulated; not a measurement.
{"formula": "EuSbF8", "space_group": "P2_1/m", "property": "magnetic ground state among collinear orders", "method": {"name": "r²SCAN", "program": "dft", "known_error": "On compounds whose moments are Eu's in our tests, it told rightly whether a magnet has a net moment or is an antiferromagnet in 40 of 65, gave a net moment to 25 of the 51 antiferromagnets, and gave moments to all 6 that have no magnetic order. Its competing phases and elements may have used any of our builds. Put on one zero, their energies agreed within 0.13 meV per atom in nine of ten, but about one magnetic run in fifty ended in another state."}, "notes": ["The moments are spins alone, and a site's is that within a sphere whose radius is about 0.4 of its atom's shortest bond.", "The values with spin–orbit coupling rest on a further run, with no atom moved and the spins started along c. All the others leave it out.", "r²SCAN puts Eu's filled 4f levels too high, which narrows the gap of a compound of divalent Eu or closes it, and its volume can be 5% too small. It also binds trivalent Eu too weakly, by about 0.6 eV for each Eu atom beyond its usual error, in our test against measurement.", "Beside the open 4f shell of trivalent Ce, Eu or Yb, the gap in r²SCAN usually opens at the 4f levels, and was 4 to 8 times too narrow in our tests on five oxides."], "caution": "Some of these results are doubtful; see the notes after them.", "values": {"magnetic_order": "ferromagnetic", "kind_of_order_is_decided_in_this_method": false, "net_moment_μB_per_formula_unit": 6.0, "magnetisation_T": 0.49, "site_moments_μB": {"Eu": 5.88}, "with_spin_orbit": {"sizes_of_spin_moments_μB": {"Eu": 5.86}, "net_spin_moment_μB_per_formula_unit": 5.98}, "without_it_on_the_same_k_points": {"sizes_of_spin_moments_μB": {"Eu": 5.88}, "net_spin_moment_μB_per_formula_unit": 6.0}, "list_of_orders": [{"order": "parallel spins", "energy_meV_per_magnetic_atom": 0}, {"order": "spins opposed in none of the Eu–Eu pairs at 3.72 Å, all at 6.04 Å, all at 6.30 Å and none at 6.65 Å", "energy_meV_per_magnetic_atom": 0.0}, {"order": "spins opposed in none of the Eu–Eu pairs at 3.72 Å, none at 6.04 Å, none at 6.30 Å and all at 6.65 Å", "energy_meV_per_magnetic_atom": 0.0}, {"order": "spins opposed in none of the Eu–Eu pairs at 3.72 Å, all at 6.04 Å, all at 6.30 Å and all at 6.65 Å", "energy_meV_per_magnetic_atom": 0.0}, {"order": "spins opposed in all of the Eu–Eu pairs at 3.72 Å, none at 6.04 Å, all at 6.30 Å and all at 6.65 Å", "energy_meV_per_magnetic_atom": 1.5}]}, "structure": {"cell": {"a": 6.305, "b": 6.607, "c": 7.055, "beta": 105.84}, "sites": [["Eu", "2e", 0.0842, 0.25, 0.4233], ["Sb", "2e", 0.6961, 0.25, 0.8097], ["F", "2e", 0.4578, 0.25, 0.916], ["F", "2e", 0.5013, 0.25, 0.5514], ["F", "2e", 0.8861, 0.25, 0.0724], ["F", "2e", 0.9605, 0.25, 0.7276], ["F", "4f", 0.196, 0.5257, 0.6038], ["F", "4f", 0.279, 0.0362, 0.2065]], "relaxed_in": "r²SCAN", "starting_structure": "a guess, made by putting other elements into another crystal's structure, and relaxing or resizing it with learned potentials"}, "ground_state": {"method": "r²SCAN", "program": "dft", "energy_above_hull_meV_per_atom": 0}, "notes_on_the_results": {"notes": ["By their coarse meshes of k-points, the list's energies can be several meV off.", "Its Eu has a moment of about 6 μB, which marks it as trivalent, or nearly so. The real trivalent ion has no moment in its ground state, since its orbital moment, which is left out here, cancels its spin. r²SCAN also puts its one empty majority-spin 4f level at or just above the Fermi level, which closes any real gap or makes it far too narrow.", "The magnetic order is undecided, since the lowest states are too close to rank with confidence. One of them has opposed spins and no net moment, and the values are for another.", "This is the lowest state found from 12 collinear starts. The list's distances and energies, per Eu, are from rougher runs with fewer k-points, on the structure relaxed from parallel spins. With the full k-points, and relaxed only where that promised a gain, the best other state lies within 0.1 meV per Eu of it. In the rougher runs, an opposed order at +1.5 meV per Eu has a gap in r²SCAN that is 0.06 eV wider than parallel spins'. The list leaves out further states, from +0.8 up."]}}